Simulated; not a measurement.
{"formula": "Ba2NiTe4O10Cl2", "space_group": "P-1", "property": "lattice thermal conductivity", "of": {"temperature_K": 300}, "method": {"name": "the phonons' Boltzmann equation with three-phonon, four-phonon and isotope scattering but none by spins, and wave-like tunnelling between branches, on forces from r²SCAN+U", "program": "The DFT code, phono3py 4.13 and FourPhonon 1.3, with our own scripts for the force constants", "known_error": "In our test of r²SCAN near 300 K on 44 crystals that are bonded in three dimensions, it lay typically 13% above single crystals' measured values and 50% above polycrystals', and one in ten was off by a factor of 2. None of those was a metal or a magnet, or held hydrogen."}, "notes": ["The crystal is taken as perfectly ordered, and any mixing of its elements on one kind of site, as in a solid solution, would usually lower the conductivity, and greatly if their masses differ widely.", "The conductivity is a mean over directions, for the perfect lattice as it is at 0 K, whether or not that survives to this temperature.", "The force constants were fitted to the forces in 70 randomly displaced supercells, with Born charges found by perturbation theory with PBEsol+U, on the crystal as relaxed in that, with a U of 6.2 eV on Ni.", "The forces are those of the antiferromagnetic state that was calculated, at 0 K. Heat that the spins carry is left out, and so is their scattering of phonons. That scattering would lower the lattice's part, above all where the spins are disordered. In our test at 300 K, MnF₂, MnO and MnTe, and NiO and Fe₂O₃ with a U, came out at 0.7 to 1.4 times their measured conductivities, but Cr₂O₃ at 3.4 times.", "The strongest bonds set the cubic forces' share, which says little of a loosely held atom.", "The carriers' medians are weighted by the heat that each mode carries, and that of the free path needn't be the product of the other two. These medians follow whichever modes still carry the heat, so more scattering can raise them.", "The carriers' speed along a direction is only its part that way, and the figures that name no direction are of the mean.", "Branches are counted from the lowest at each wavevector.", "The phonons' mesh has 315 wavevectors, and a listed mode's share of the heat is that of all its equivalent wavevectors together. The modes nearest Γ also stand for the longer waves that the mesh misses, so their shares, and those of the lowest frequencies, depend on the mesh.", "Tunnelling between branches is in the conductivity, and is left out of the shares of the heat and of the medians.", "An element's sites are numbered in the order in which the structure lists them.", "The heat capacity and the diffusivity too are the vibrations' alone.", "Wavevectors q are in the reciprocal axes of the conventional cell.", "The values leave out spin–orbit coupling.", "The remaining notes are on the crystal's structure and ground state.", "In our tests on oxides of divalent Mn or Ni, the gap in r²SCAN with a U was mostly too narrow, by up to 1.8 eV.", "r²SCAN+U can choose the wrong magnetic order, or give one to a crystal that really has none."], "values": {"conductivity_W_per_m_K": 1.7, "conductivity_by_axis_W_per_m_K": {"a": 1.8, "b": 1.4, "c": 2.1}, "principal_conductivities_W_per_m_K": [1.1, 1.4, 2.6], "isotopically_pure_conductivity_W_per_m_K": 1.7, "conductivity_in_100_nm_grains_W_per_m_K": 1.4, "conductivity_by_axis_within_one_100_nm_grain_W_per_m_K": {"a": 1.5, "b": 1.1, "c": 1.7}, "frequency_below_which_heat_is_carried_in_100_nm_grains_cm-1": {"50%": 43, "90%": 284}, "percent_of_heat_by_the_lowest_three_branches_in_100_nm_grains": 59, "lattice_thermal_diffusivity_mm2_per_s": 0.94, "isochoric_heat_capacity_MJ_per_m3_K": 1.83, "heat_carriers": {"median_free_path_nm": 17, "median_speed_km_per_s": 1.9, "median_lifetime_ps": 8.6, "percent_of_heat_capacity_that_carries_half_the_heat": 0.96}, "heat_carriers_along_the_best_direction": {"median_speed_km_per_s": 1.6, "median_lifetime_ps": 7.0, "percent_of_heat_capacity_that_carries_half_the_heat": 0.81}, "heat_carriers_along_the_worst_direction": {"median_speed_km_per_s": 1.3, "median_lifetime_ps": 12, "percent_of_heat_capacity_that_carries_half_the_heat": 0.38}, "frequency_below_which_heat_is_carried_cm-1": {"50%": 37, "90%": 248}, "percent_of_heat_by_frequency_cm-1": {"0 to 50": 66, "50 to 100": 15, "100 to 150": 5, "150 to 200": 2, "200 to 250": 2, "250 to 300": 3, "300 to 350": 2, "350 to 400": 2, "over 400": 4}, "percent_of_heat_by_branch": {"1": 22, "2": 23, "3": 22, "4": 4, "5": 2, "6": 2, "7 to 57": 24}, "modes_that_carry_the_most_heat": [{"branch": 3, "at": "q = (0, 1/7, 0)", "equivalent_wavevectors": 2, "frequency_cm-1": 25, "speed_km_per_s": 3.9, "lifetime_ps": 24, "percent_of_heat": 3.0}, {"branch": 3, "at": "q = (1/9, 2/63, 0)", "equivalent_wavevectors": 2, "frequency_cm-1": 32, "speed_km_per_s": 4.2, "lifetime_ps": 19, "percent_of_heat": 3.0}, {"branch": 3, "at": "q = (1/9, −1/9, 0)", "equivalent_wavevectors": 2, "frequency_cm-1": 25, "speed_km_per_s": 3.5, "lifetime_ps": 26, "percent_of_heat": 2.9}, {"branch": 3, "at": "q = (0, 0, 1/5)", "equivalent_wavevectors": 2, "frequency_cm-1": 27, "speed_km_per_s": 3.6, "lifetime_ps": 18, "percent_of_heat": 2.4}, {"branch": 2, "at": "q = (0, 0, 1/5)", "equivalent_wavevectors": 2, "frequency_cm-1": 18, "speed_km_per_s": 2.4, "lifetime_ps": 30, "percent_of_heat": 1.9}, {"branch": 2, "at": "q = (0, 1/7, 0)", "equivalent_wavevectors": 2, "frequency_cm-1": 15, "speed_km_per_s": 2.2, "lifetime_ps": 39, "percent_of_heat": 1.5}, {"branch": 2, "at": "q = (1/9, 2/63, 0)", "equivalent_wavevectors": 2, "frequency_cm-1": 20, "speed_km_per_s": 2.5, "lifetime_ps": 26, "percent_of_heat": 1.5}, {"branch": 1, "at": "q = (0, 1/7, −1/5)", "equivalent_wavevectors": 2, "frequency_cm-1": 20, "speed_km_per_s": 2.3, "lifetime_ps": 32, "percent_of_heat": 1.5}], "heat_capacity_weighted_anharmonic_linewidth_percent_of_frequency": 3.0, "cubic_forces_at_classical_thermal_displacements_percent_of_harmonic": 16, "four_phonon_percent_of_heat_carrying_phonons_scattering": 9, "tunnelling_percent_of_conductivity": 17}, "structure": {"cell": {"a": 5.531, "b": 7.846, "c": 8.992, "alpha": 92.51, "beta": 101.71, "gamma": 111.06}, "sites": [["Ba", "2i", 0.2875, 0.1661, 0.3883], ["Ni", "1a", 0, 0, 0], ["Te", "2i", 0.0478, 0.6267, 0.362], ["Te", "2i", 0.4725, 0.8129, 0.1024], ["Cl", "2i", 0.1449, 0.3323, 0.0897], ["O", "2i", 0.1352, 0.8373, 0.4951], ["O", "2i", 0.1621, 0.0725, 0.8154], ["O", "2i", 0.2363, 0.5104, 0.4963], ["O", "2i", 0.3759, 0.0221, 0.1144], ["O", "2i", 0.4032, 0.7569, 0.3037]], "relaxed_in": "r²SCAN+U (U = 2.4 eV on Ni)", "starting_structure": "a calculated one from the Open Quantum Materials Database"}, "ground_state": {"method": "r²SCAN+U", "program": "dft", "energy_above_hull_meV_per_atom": 0, "magnetic_order": "antiferromagnetic"}, "notes_on_the_results": {"notes": ["The direction of the lowest principal value lies 32° from the normal to a and c.", "The conductivity would be 8% higher without four-phonon scattering, and unchanged in the relaxation-time approximation.", "Our own correction for the longest sound waves, which phono3py's mesh samples poorly, gives 13% of the conductivity.", "The grains' walls are taken to scatter every phonon. The conductivity in grains includes 0.30 W/(m K) of tunnelling, which was calculated again with the walls' scattering added to the modes' widths. The values by axis within one grain include tunnelling.", "Tunnelling isn't calculated again for the mean values without four-phonon scattering and with one isotope of each element, but is held at 0.30 W/(m K).", "By the fitted force constants, the lowest optical mode at Γ is 55 cm⁻¹, moving the atoms mostly along b, with 35% of its kinetic energy on Te (25% on Te2 and 11% on Te1), 30% on Ba and 17% on O; and the lowest mode of the waves that double the cell, at q = (0, 1/2, 0), is 30 cm⁻¹, with 44% of its kinetic energy on Te (35% on Te2), 22% on Ba and 17% on O. Under 40 cm⁻¹ the fit can be off by tens of cm⁻¹, and can hide a weak instability. A mode can be low because its atoms are heavy, so these shares needn't show which atom is held most loosely.", "A separate calculation of its harmonic spectrum, by frozen waves, found no imaginary mode at its own wavevectors."]}, "run_times": {"this_property": ["Drawing of randomly displaced supercells: 5 s on 4 vCPUs (AMD EPYC).", "r²SCAN+U single point, 74 runs (spin-polarised): from 22 s (114 atoms, 1 k-point) to 2.8 min (190 atoms, 4 k-points) on 16 vCPUs (AMD EPYC), summing to 92 min.", "PBEsol+U single point, 2 runs (38 atoms, spin-polarised): 19 s (18 k-points) and 42 s (60 k-points) on 16 vCPUs (AMD EPYC).", "PBEsol+U relaxation (38 atoms, 18 k-points, spin-polarised, 8 steps): 35 s on 16 vCPUs (AMD EPYC).", "PBEsol+U single point with band energies, 3 runs (38 atoms, 60 k-points, spin-polarised): from 38 s (bands at 15 k-points) to 2.0 min (bands at 94 k-points) on 16 vCPUs (AMD EPYC), summing to 4.1 min.", "PBEsol+U DFPT permittivity and Born charges with their ground state (38 atoms, 18 k-points, further k-points of its own for the field's response, spin-polarised): 2.2 min on 16 vCPUs (AMD EPYC).", "phono3py and FourPhonon, phonon Boltzmann transport with three-phonon scattering and randomly sampled four-phonon processes, after a fit of force constants to given forces (19 atoms, 315 three-phonon q-points): 20 min on 16 vCPUs (AMD EPYC).", "Together these used 32 vCPU-hours."]}}